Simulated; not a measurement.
{"formula": "NaNbO3", "space_group": "Pbcm", "property": "relaxed structure and ground state", "method": {"name": "optB86b-vdW", "program": "VASP 6.6.1", "in_general": "The crystal is relaxed with density functional theory in VASP, a plane-wave PAW code, using optB86b-vdW, a nonlocal van der Waals functional, with spin. DFT starts from a learned potential's guess (PET-MAD or PET-OMat) where that lies near the starting structure, and from the starting structure too where the guess goes far. A few collinear magnetic orders are tried wherever a moment survives, and the relaxation keeps the starting symmetry unless such an order lowers it. All this is at 0 K, for perfectly ordered crystals, without zero-point energy, spin–orbit coupling or a Hubbard U. VASP gives the energies, forces and stresses, and our own optimiser moves the atoms and the cell, with the stress corrected for the finite cutoff."}, "values": {"volume_Å3_per_atom": 11.93, "density_g_per_cm3": 4.56, "formation_energy_eV_per_atom": -2.673, "band_gap_eV": 2.42, "least_direct_gap_eV": 2.42, "magnetic_order": "none"}, "structure": {"cell": {"a": 5.512, "b": 5.583, "c": 15.509}, "sites": [["Na", "4c", 0.257, 0.25, 0], ["Na", "4d", 0.2591, 0.2063, 0.25], ["Nb", "8e", 0.2443, 0.7257, 0.1252], ["O", "4c", 0.6825, 0.25, 0], ["O", "4d", 0.1805, 0.7738, 0.25], ["O", "8e", 0.0412, 0.0438, 0.1078], ["O", "8e", 0.4587, 0.0346, 0.6429]], "relaxed_in": "optB86b-vdW", "starting_structure": "a measured one from the Crystallography Open Database", "before_relaxation": {"space_group": "Pbcm", "cell": {"a": 5.501, "b": 5.562, "c": 15.537}, "sites": [["Na", "4c", 0.229, 0.25, 0], ["Na", "4d", 0.229, 0.217, 0.25], ["Nb", "8e", 0.2531, 0.7344, 0.1251], ["O", "4c", 0.678, 0.25, 0], ["O", "4d", 0.213, 0.778, 0.25], ["O", "8e", 0.035, 0.022, 0.113], ["O", "8e", 0.477, 0.051, 0.651]]}}, "measured": ["Measured at an unlisted temperature: a = 5.501 Å, b = 5.562 Å and c = 15.537 Å (Mishchuk et al., Inorganic Materials, 2004; COD 9014348). The relaxed volume is 0.4% larger. In the measured cell, the relaxed fractional coordinates put every atom within 0.19 Å of its measured place."], "notes_on_the_results": {"notes": ["Relaxed NaNbO₃: space group Pbcm, 40 atoms in the primitive cell, 11.93 Å³ per atom, 4.56 g/cm³", "Neighbours: Na1 has 9 O (3 at 2.35 and 6 at 2.76 to 2.86 Å) [3 more O at 3.15 to 3.17 Å]. Na2 has 10 O (8 at 2.45 to 2.67 and 2 at 3.11 to 3.20 Å) [2 more O at 3.34 Å]. Nb has 6 O at 1.89 to 2.13 Å [NbO₆ octahedron, uneven bonds, angles 84 to 97°]. O1 and O3 have 2 Nb at 1.89 to 2.12 Å (151 to 157° apart) and 3 Na (1 at 2.35 and 2 at 2.67 to 2.86 Å). O2 has 2 Nb at 1.99 Å (154° apart) and 4 Na (2 at 2.45, 1 at 3.11 and 1 at 3.20 Å). O4 has 2 Nb at 1.89 and 2.13 Å (160° apart) and 3 Na (1 at 2.46, 1 at 2.64 and 1 at 2.76 Å). The shortest Na–Nb distance is 3.29 Å, Na–Na 3.85 Å and Nb–Nb 3.87 Å.", "DFT ends in this structure both from the starting structure and from a learned potential's guess.", "Formation energy: −2.673 eV per atom, from bcc Na (space group Im-3m), bcc Nb (space group Im-3m) and O₂ molecules.", "Magnetism: no moments survive from a start with parallel spins.", "Band gap (optB86b-vdW): 2.42 eV, direct, at Γ. The valence bands are as high at the zone-boundary point k = (0.5, 0.5, 0), to within 0.01 eV. Here k is in the reciprocal axes of the conventional cell."]}, "run_times": {"this_calculation": ["The learned potential PET-MAD, first guess at the structure, which DFT may not use (40 atoms): 10 s on 4 vCPUs (AMD EPYC).", "VASP, optB86b-vdW single point, 3 runs (40 atoms): from 5.6 min (50 k-points) to 52 min (12 k-points, spin-polarised, light settings) on 32 vCPUs, summing to 68 min.", "The learned potential PET-OMat, finite-difference Hessian to precondition DFT's relaxation, 2 runs (40 atoms): 18 s each on 4 vCPUs (AMD EPYC).", "VASP, optB86b-vdW relaxation, 2 runs (40 atoms): 12 min (9 k-points, 9 steps) and 12 min (12 k-points, 5 steps) on 32 vCPUs.", "VASP, optB86b-vdW single point with band energies (40 atoms, 18 k-points, bands at 95 k-points): 13 min on 32 vCPUs (Intel Xeon).", "Together these used 56 vCPU-hours."]}}